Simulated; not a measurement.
{"series": "ZrO2 with 2 Er on cation sites and 1 anion vacancy, in a cell of 32 formula units, as a (001) film", "what_changes": "the strain", "about": "These values are gathered from the members' own records, and the series may have further members that aren't given here. A pair of members is compared in the methods that have both. The methods disagree on it if two put it in opposite orders, each by more than any stated margin, and it's otherwise too close to tell if one is within that margin. Signs are counted likewise. A percentage is null where the mean size is within the margin. Agreement between methods doesn't show that they're right.", "quantities": [{"quantity": "the monoclinic (P2₁/c) phase's energy over that of the polar phase in the film's named orientation, in meV per formula unit", "methods_and_checks": ["DFT, from structures that the learned potential PET-MAD proposed. Each semilocal functional has its own relaxations, and any other method is a single point on those of r²SCAN+rVV10. A film is a bulk cell, strained from its own composition's stress-free polar phase. This phase takes its lowest orientation on that plane in r²SCAN+rVV10, while the polar one that it's set against isn't turned. The other methods mostly keep that orientation, which needn't be their lowest. The nearest checks against measurements follow, for r²SCAN+rVV10. The tetragonal phase's energy over the monoclinic's at 0 K, against the heats of that change in hot HfO2 and ZrO2: 28% too high on 2 values (mark 30%); the change is 98% off. This missed our marks. Whether the dopants with which one lab found a high remanent polarisation (Y, La, Sr, Ba, Nd, Sm and Er) favour polar over monoclinic HfO2, at 6.25%, more than those with a low one (Al, Ga, In, Mg, Co and Ni): 42 of 42 pairs go the right way. This met our marks. The order within either group wasn't tested. Which way HfO2's phases move with more Y, Sr, Ba, Mg or Ce, against experiment: 5 of 6 go the right way. This met our marks. The wrong one is Mg's."], "members": [{"member": "-2%", "r²SCAN+rVV10": -12.2, "r²SCAN": -28.0, "PBEsol": -28.1, "LDA": -13.2, "HSE06": -36.4}, {"member": "0%", "r²SCAN+rVV10": -19.8, "r²SCAN": -34.0, "PBEsol": -36.9, "LDA": -23.9, "HSE06": -44.6}, {"member": "2%", "r²SCAN+rVV10": -58.1, "r²SCAN": -74.5, "PBEsol": -75.3, "LDA": -63.2, "HSE06": -92.0}], "agreement": {"margin": 2.0, "all methods": {"on_each_member's_sign": {"agree": 3, "disagree": 0}, "on_each_pair's_order": {"agree": 3, "disagree": 0}}, "r²SCAN against r²SCAN+rVV10": {"on_each_member's_sign": {"agree": 3, "disagree": 0}, "on_each_pair's_order": {"agree": 3, "disagree": 0}, "mean_difference": -15.5, "mean_absolute_difference_as_percent_of_the_mean_size": 51.5, "mean_absolute_difference_in_changes_between_members_as_percent_of_their_mean_size": 4.8}, "PBEsol against r²SCAN+rVV10": {"on_each_member's_sign": {"agree": 3, "disagree": 0}, "on_each_pair's_order": {"agree": 3, "disagree": 0}, "mean_difference": -16.7, "mean_absolute_difference_as_percent_of_the_mean_size": 55.7, "mean_absolute_difference_in_changes_between_members_as_percent_of_their_mean_size": 2.8}, "LDA against r²SCAN+rVV10": {"on_each_member's_sign": {"agree": 3, "disagree": 0}, "on_each_pair's_order": {"agree": 3, "disagree": 0}, "mean_difference": -3.4, "mean_absolute_difference_as_percent_of_the_mean_size": 11.3, "mean_absolute_difference_in_changes_between_members_as_percent_of_their_mean_size": 8.9}, "HSE06 against r²SCAN+rVV10": {"on_each_member's_sign": {"agree": 3, "disagree": 0}, "on_each_pair's_order": {"agree": 3, "disagree": 0}, "mean_difference": -27.6, "mean_absolute_difference_as_percent_of_the_mean_size": 92.0, "mean_absolute_difference_in_changes_between_members_as_percent_of_their_mean_size": 21.1}}}, {"quantity": "the tetragonal (P4₂/nmc) phase's energy over that of the polar phase in the film's named orientation, in meV per formula unit", "methods_and_checks": ["DFT, from structures that the learned potential PET-MAD proposed. Each semilocal functional has its own relaxations, and any other method is a single point on those of r²SCAN+rVV10. A film is a bulk cell, strained from its own composition's stress-free polar phase. This phase takes its lowest orientation on that plane in r²SCAN+rVV10, while the polar one that it's set against isn't turned. The other methods mostly keep that orientation, which needn't be their lowest. The nearest checks against measurements follow, for r²SCAN+rVV10. The tetragonal phase's energy over the monoclinic's at 0 K, against the heats of that change in hot HfO2 and ZrO2: 28% too high on 2 values (mark 30%); the change is 98% off. This missed our marks. Whether the dopants with which one lab found a high remanent polarisation (Y, La, Sr, Ba, Nd, Sm and Er) favour polar over monoclinic HfO2, at 6.25%, more than those with a low one (Al, Ga, In, Mg, Co and Ni): 42 of 42 pairs go the right way. This met our marks. The order within either group wasn't tested. Which way HfO2's phases move with more Y, Sr, Ba, Mg or Ce, against experiment: 5 of 6 go the right way. This met our marks. The wrong one is Mg's."], "members": [{"member": "-2%", "r²SCAN+rVV10": -13.9, "r²SCAN": -6.0, "PBEsol": -14.0, "LDA": -37.1, "HSE06": -7.1}, {"member": "0%", "r²SCAN+rVV10": 8.5, "r²SCAN": 13.1, "PBEsol": 10.3, "LDA": -3.6, "HSE06": 15.2}, {"member": "2%", "note": "Its own record lists a doubt. The cell that is listed as tetragonal is so only on average. It has distorted with the cell's own period, and only 15% of the Hf and Zr that could have eight bonds keep them. An undistorted tetragonal phase would lie higher.", "r²SCAN+rVV10": 10.4, "r²SCAN": 2.1, "PBEsol": 5.4, "LDA": 13.8, "HSE06": -5.5}], "agreement": {"margin": 2.0, "all methods": {"on_each_member's_sign": {"agree": 1, "disagree": 2}, "on_each_pair's_order": {"agree": 1, "disagree": 1, "too_close_to_tell": 1}}, "r²SCAN against r²SCAN+rVV10": {"on_each_member's_sign": {"agree": 3, "disagree": 0}, "on_each_pair's_order": {"agree": 2, "disagree": 0, "too_close_to_tell": 1}, "mean_difference": 1.4, "mean_absolute_difference_as_percent_of_the_mean_size": 63.4, "mean_absolute_difference_in_changes_between_members_as_percent_of_their_mean_size": 66.7}, "PBEsol against r²SCAN+rVV10": {"on_each_member's_sign": {"agree": 3, "disagree": 0}, "on_each_pair's_order": {"agree": 2, "disagree": 0, "too_close_to_tell": 1}, "mean_difference": -1.1, "mean_absolute_difference_as_percent_of_the_mean_size": 21.0, "mean_absolute_difference_in_changes_between_members_as_percent_of_their_mean_size": 28.0}, "LDA against r²SCAN+rVV10": {"on_each_member's_sign": {"agree": 2, "disagree": 1}, "on_each_pair's_order": {"agree": 2, "disagree": 0, "too_close_to_tell": 1}, "mean_difference": -10.6, "mean_absolute_difference_as_percent_of_the_mean_size": 118.0, "mean_absolute_difference_in_changes_between_members_as_percent_of_their_mean_size": 109.5}, "HSE06 against r²SCAN+rVV10": {"on_each_member's_sign": {"agree": 2, "disagree": 1}, "on_each_pair's_order": {"agree": 1, "disagree": 0, "too_close_to_tell": 2}, "mean_difference": -0.8, "mean_absolute_difference_as_percent_of_the_mean_size": 89.6, "mean_absolute_difference_in_changes_between_members_as_percent_of_their_mean_size": 93.4}}}, {"quantity": "the best-oriented polar phase's energy over that of the polar phase in the film's named orientation, in meV per formula unit", "methods_and_checks": ["DFT, from structures that the learned potential PET-MAD proposed. Each semilocal functional has its own relaxations, and any other method is a single point on those of r²SCAN+rVV10. A film is a bulk cell, strained from its own composition's stress-free polar phase. This phase takes its lowest orientation on that plane in r²SCAN+rVV10, while the polar one that it's set against isn't turned. The other methods mostly keep that orientation, which needn't be their lowest. The nearest checks against measurements follow, for r²SCAN+rVV10. The tetragonal phase's energy over the monoclinic's at 0 K, against the heats of that change in hot HfO2 and ZrO2: 28% too high on 2 values (mark 30%); the change is 98% off. This missed our marks. Whether the dopants with which one lab found a high remanent polarisation (Y, La, Sr, Ba, Nd, Sm and Er) favour polar over monoclinic HfO2, at 6.25%, more than those with a low one (Al, Ga, In, Mg, Co and Ni): 42 of 42 pairs go the right way. This met our marks. The order within either group wasn't tested. Which way HfO2's phases move with more Y, Sr, Ba, Mg or Ce, against experiment: 5 of 6 go the right way. This met our marks. The wrong one is Mg's."], "members": [{"member": "-2%", "r²SCAN+rVV10": -24.6, "r²SCAN": -23.4, "PBEsol": -23.6, "LDA": -25.3, "HSE06": -22.2}, {"member": "0%", "r²SCAN+rVV10": 0.0, "r²SCAN": 0.0, "PBEsol": 0.0, "LDA": 0.0, "HSE06": 0.0}, {"member": "2%", "r²SCAN+rVV10": -13.9, "r²SCAN": -13.8, "PBEsol": -12.9, "LDA": -12.7, "HSE06": -14.7}], "agreement": {"margin": 2.0, "all methods": {"on_each_member's_sign": {"agree": 2, "disagree": 0, "too_close_to_tell": 1}, "on_each_pair's_order": {"agree": 3, "disagree": 0}}, "r²SCAN against r²SCAN+rVV10": {"on_each_member's_sign": {"agree": 2, "disagree": 0, "too_close_to_tell": 1}, "on_each_pair's_order": {"agree": 3, "disagree": 0}, "mean_difference": 0.433, "mean_absolute_difference_as_percent_of_the_mean_size": 3.4, "mean_absolute_difference_in_changes_between_members_as_percent_of_their_mean_size": 4.9}, "PBEsol against r²SCAN+rVV10": {"on_each_member's_sign": {"agree": 2, "disagree": 0, "too_close_to_tell": 1}, "on_each_pair's_order": {"agree": 3, "disagree": 0}, "mean_difference": 0.667, "mean_absolute_difference_as_percent_of_the_mean_size": 5.2, "mean_absolute_difference_in_changes_between_members_as_percent_of_their_mean_size": 4.1}, "LDA against r²SCAN+rVV10": {"on_each_member's_sign": {"agree": 2, "disagree": 0, "too_close_to_tell": 1}, "on_each_pair's_order": {"agree": 3, "disagree": 0}, "mean_difference": 0.167, "mean_absolute_difference_as_percent_of_the_mean_size": 4.9, "mean_absolute_difference_in_changes_between_members_as_percent_of_their_mean_size": 7.7}, "HSE06 against r²SCAN+rVV10": {"on_each_member's_sign": {"agree": 2, "disagree": 0, "too_close_to_tell": 1}, "on_each_pair's_order": {"agree": 3, "disagree": 0}, "mean_difference": 0.533, "mean_absolute_difference_as_percent_of_the_mean_size": 8.3, "mean_absolute_difference_in_changes_between_members_as_percent_of_their_mean_size": 13.0}}}, {"quantity": "the polar phase's gap, in eV", "methods_and_checks": ["DFT, from structures that the learned potential PET-MAD proposed. Each semilocal functional has its own relaxations, and any other method is a single point on those of r²SCAN+rVV10. A film is a bulk cell, strained from its own composition's stress-free polar phase. The gap counts a defect's level. The nearest checks against measurements follow. The HSE06 gap, against a film of Hf0.5Zr0.5O2: 6% too high on 1 value (mark 10%). This met our marks."], "members": [{"member": "-2%", "r²SCAN+rVV10": 3.73, "r²SCAN": 3.8, "PBEsol": 3.33, "LDA": 3.33, "HSE06": 4.84}, {"member": "0%", "r²SCAN+rVV10": 3.72, "r²SCAN": 3.8, "PBEsol": 3.33, "LDA": 3.31, "HSE06": 4.83}, {"member": "2%", "r²SCAN+rVV10": 3.71, "r²SCAN": 3.8, "PBEsol": 3.33, "LDA": 3.29, "HSE06": 4.82}], "agreement": {"margin": 0.03, "all methods": {"on_each_member's_sign": {"agree": 3, "disagree": 0}, "on_each_pair's_order": {"agree": 0, "disagree": 0, "too_close_to_tell": 3}}, "r²SCAN against r²SCAN+rVV10": {"on_each_member's_sign": {"agree": 3, "disagree": 0}, "on_each_pair's_order": {"agree": 0, "disagree": 0, "too_close_to_tell": 3}, "mean_difference": 0.08, "mean_absolute_difference_as_percent_of_the_mean_size": 2.2, "mean_absolute_difference_in_changes_between_members_as_percent_of_their_mean_size": null}, "PBEsol against r²SCAN+rVV10": {"on_each_member's_sign": {"agree": 3, "disagree": 0}, "on_each_pair's_order": {"agree": 0, "disagree": 0, "too_close_to_tell": 3}, "mean_difference": -0.39, "mean_absolute_difference_as_percent_of_the_mean_size": 10.5, "mean_absolute_difference_in_changes_between_members_as_percent_of_their_mean_size": null}, "LDA against r²SCAN+rVV10": {"on_each_member's_sign": {"agree": 3, "disagree": 0}, "on_each_pair's_order": {"agree": 0, "disagree": 0, "too_close_to_tell": 3}, "mean_difference": -0.41, "mean_absolute_difference_as_percent_of_the_mean_size": 11.0, "mean_absolute_difference_in_changes_between_members_as_percent_of_their_mean_size": null}, "HSE06 against r²SCAN+rVV10": {"on_each_member's_sign": {"agree": 3, "disagree": 0}, "on_each_pair's_order": {"agree": 0, "disagree": 0, "too_close_to_tell": 3}, "mean_difference": 1.11, "mean_absolute_difference_as_percent_of_the_mean_size": 29.8, "mean_absolute_difference_in_changes_between_members_as_percent_of_their_mean_size": null}}}, {"quantity": "the barrier to uniform reversal by the tetragonal structure, in meV per formula unit", "methods_and_checks": ["DFT, from structures that the learned potential PET-MAD proposed. Each semilocal functional has its own relaxations, and any other method is a single point on those of r²SCAN+rVV10. A film is a bulk cell, strained from its own composition's stress-free polar phase. A barrier is its top over the starting state, so it leaves out the larger climb from any lower structure on the way. Barriers have no measured values. The nearest checks against measurements follow, for r²SCAN+rVV10. The steepest slope of a uniform reversal's energy against its polarisation, on the route where it's least, against the coercive fields along c of (111) HfO2 films with Ce, Y or Zr: 7.7 times as large on 5 values (mark 50%). This missed our marks. Films switch by nuclei and moving walls."], "members": [{"member": "-2%", "r²SCAN+rVV10": 31.5, "r²SCAN": 31.8, "PBEsol": 29.5, "LDA": 23.4, "HSE06": 30.1}, {"member": "0%", "r²SCAN+rVV10": 31.6, "r²SCAN": 31.5, "PBEsol": 31.4, "LDA": 27.7, "HSE06": 31.5}, {"member": "2%", "note": "Its own record lists a doubt. In r²SCAN the band by the tetragonal structure falls into another phase, and has its top between two forms of that, so its top (24.1 meV per formula unit) isn't counted as this route's barrier.", "r²SCAN+rVV10": 32.7, "PBEsol": 34.6, "LDA": 34.7, "HSE06": 34.2}], "agreement": {"margin": 2.0, "all methods": {"on_each_member's_sign": {"agree": 3, "disagree": 0}, "on_each_pair's_order": {"agree": 0, "disagree": 0, "too_close_to_tell": 3}}, "PBEsol against r²SCAN+rVV10": {"on_each_member's_sign": {"agree": 3, "disagree": 0}, "on_each_pair's_order": {"agree": 0, "disagree": 0, "too_close_to_tell": 3}, "mean_difference": -0.1, "mean_absolute_difference_as_percent_of_the_mean_size": 4.3, "mean_absolute_difference_in_changes_between_members_as_percent_of_their_mean_size": null}, "LDA against r²SCAN+rVV10": {"on_each_member's_sign": {"agree": 3, "disagree": 0}, "on_each_pair's_order": {"agree": 0, "disagree": 0, "too_close_to_tell": 3}, "mean_difference": -3.33, "mean_absolute_difference_as_percent_of_the_mean_size": 14.6, "mean_absolute_difference_in_changes_between_members_as_percent_of_their_mean_size": null}, "HSE06 against r²SCAN+rVV10": {"on_each_member's_sign": {"agree": 3, "disagree": 0}, "on_each_pair's_order": {"agree": 0, "disagree": 0, "too_close_to_tell": 3}, "mean_difference": 0.0, "mean_absolute_difference_as_percent_of_the_mean_size": 3.1, "mean_absolute_difference_in_changes_between_members_as_percent_of_their_mean_size": null}, "r²SCAN against r²SCAN+rVV10": {"on_each_member's_sign": {"agree": 2, "disagree": 0}, "on_each_pair's_order": {"agree": 0, "disagree": 0, "too_close_to_tell": 1}, "mean_difference": 0.1, "mean_absolute_difference_as_percent_of_the_mean_size": 0.6, "mean_absolute_difference_in_changes_between_members_as_percent_of_their_mean_size": null}}}, {"quantity": "the barrier to uniform reversal across the cation planes, in meV per formula unit", "methods_and_checks": ["DFT, from structures that the learned potential PET-MAD proposed. Each semilocal functional has its own relaxations, and any other method is a single point on those of r²SCAN+rVV10. A film is a bulk cell, strained from its own composition's stress-free polar phase. A barrier is its top over the starting state, so it leaves out the larger climb from any lower structure on the way. Barriers have no measured values. The nearest checks against measurements follow, for r²SCAN+rVV10. The steepest slope of a uniform reversal's energy against its polarisation, on the route where it's least, against the coercive fields along c of (111) HfO2 films with Ce, Y or Zr: 7.7 times as large on 5 values (mark 50%). This missed our marks. Films switch by nuclei and moving walls."], "members": [{"member": "-2%", "r²SCAN+rVV10": 120.7, "r²SCAN": 131.3, "PBEsol": 121.6, "LDA": 121.4, "HSE06": 149.2}, {"member": "0%", "r²SCAN+rVV10": 136.1, "r²SCAN": 148.2, "PBEsol": 139.7, "LDA": 137.5, "HSE06": 168.2}, {"member": "2%", "r²SCAN+rVV10": 140.0, "r²SCAN": 157.9, "PBEsol": 142.4, "LDA": 130.9, "HSE06": 179.7}], "agreement": {"margin": 2.0, "all methods": {"on_each_member's_sign": {"agree": 3, "disagree": 0}, "on_each_pair's_order": {"agree": 2, "disagree": 1}}, "r²SCAN against r²SCAN+rVV10": {"on_each_member's_sign": {"agree": 3, "disagree": 0}, "on_each_pair's_order": {"agree": 3, "disagree": 0}, "mean_difference": 13.5, "mean_absolute_difference_as_percent_of_the_mean_size": 10.2, "mean_absolute_difference_in_changes_between_members_as_percent_of_their_mean_size": 37.8}, "PBEsol against r²SCAN+rVV10": {"on_each_member's_sign": {"agree": 3, "disagree": 0}, "on_each_pair's_order": {"agree": 3, "disagree": 0}, "mean_difference": 2.3, "mean_absolute_difference_as_percent_of_the_mean_size": 1.7, "mean_absolute_difference_in_changes_between_members_as_percent_of_their_mean_size": 14.0}, "LDA against r²SCAN+rVV10": {"on_each_member's_sign": {"agree": 3, "disagree": 0}, "on_each_pair's_order": {"agree": 2, "disagree": 1}, "mean_difference": -2.33, "mean_absolute_difference_as_percent_of_the_mean_size": 2.8, "mean_absolute_difference_in_changes_between_members_as_percent_of_their_mean_size": 54.4}, "HSE06 against r²SCAN+rVV10": {"on_each_member's_sign": {"agree": 3, "disagree": 0}, "on_each_pair's_order": {"agree": 3, "disagree": 0}, "mean_difference": 33.4, "mean_absolute_difference_as_percent_of_the_mean_size": 25.3, "mean_absolute_difference_in_changes_between_members_as_percent_of_their_mean_size": 58.0}}}, {"quantity": "the barrier on the lowest free path found, in meV per formula unit", "methods_and_checks": ["DFT, from structures that the learned potential PET-MAD proposed. Each semilocal functional has its own relaxations, and any other method is a single point on those of r²SCAN+rVV10. A film is a bulk cell, strained from its own composition's stress-free polar phase. A barrier is its top over the starting state, so it leaves out the larger climb from any lower structure on the way. On a free path the rows of atoms needn't reverse in step, so its barrier depends on the cell's size. The main method is r²SCAN+rVV10. The other methods have only the saddle that is highest in the main one. Barriers have no measured values. The nearest checks against measurements follow, for r²SCAN+rVV10. The steepest slope of a uniform reversal's energy against its polarisation, on the route where it's least, against the coercive fields along c of (111) HfO2 films with Ce, Y or Zr: 7.7 times as large on 5 values (mark 50%). This missed our marks. Films switch by nuclei and moving walls."], "members": [{"member": "-2%", "r²SCAN+rVV10": 25.0, "r²SCAN": 26.0, "PBEsol": 23.2, "LDA": 16.8, "HSE06": 24.6}, {"member": "0%", "r²SCAN+rVV10": 27.8, "r²SCAN": 28.0, "PBEsol": 27.7, "LDA": 23.6, "HSE06": 28.1}, {"member": "2%", "note": "Its rows are in step at its top. Its own record lists a doubt. In PET-MAD the free path passes through a structure 57 meV per formula unit below both polar states. The barrier that is given counts from the start, and the climb out of that structure is larger. The structure found as the free path's top lies no higher than an end of its path in HSE06 (3.5 meV per formula unit), so it's no top there, and isn't given as a barrier.", "r²SCAN+rVV10": 11.5, "r²SCAN": 7.3, "PBEsol": 9.9, "LDA": 15.3}], "agreement": {"margin": 2.0, "all methods": {"on_each_member's_sign": {"agree": 3, "disagree": 0}, "on_each_pair's_order": {"agree": 1, "disagree": 0, "too_close_to_tell": 2}}, "r²SCAN against r²SCAN+rVV10": {"on_each_member's_sign": {"agree": 3, "disagree": 0}, "on_each_pair's_order": {"agree": 2, "disagree": 0, "too_close_to_tell": 1}, "mean_difference": -1.0, "mean_absolute_difference_as_percent_of_the_mean_size": 8.4, "mean_absolute_difference_in_changes_between_members_as_percent_of_their_mean_size": 31.9}, "PBEsol against r²SCAN+rVV10": {"on_each_member's_sign": {"agree": 3, "disagree": 0}, "on_each_pair's_order": {"agree": 3, "disagree": 0}, "mean_difference": -1.17, "mean_absolute_difference_as_percent_of_the_mean_size": 5.4, "mean_absolute_difference_in_changes_between_members_as_percent_of_their_mean_size": 10.4}, "LDA against r²SCAN+rVV10": {"on_each_member's_sign": {"agree": 3, "disagree": 0}, "on_each_pair's_order": {"agree": 2, "disagree": 0, "too_close_to_tell": 1}, "mean_difference": -2.87, "mean_absolute_difference_as_percent_of_the_mean_size": 25.2, "mean_absolute_difference_in_changes_between_members_as_percent_of_their_mean_size": 73.6}, "HSE06 against r²SCAN+rVV10": {"on_each_member's_sign": {"agree": 2, "disagree": 0}, "on_each_pair's_order": {"agree": 1, "disagree": 0}, "mean_difference": -0.05, "mean_absolute_difference_as_percent_of_the_mean_size": 1.3, "mean_absolute_difference_in_changes_between_members_as_percent_of_their_mean_size": 25.0}}}, {"quantity": "the polarisation that reverses by the tetragonal structure, in μC/cm²", "methods_and_checks": ["DFT, from structures that the learned potential PET-MAD proposed. Each semilocal functional has its own relaxations, and any other method is a single point on those of r²SCAN+rVV10. A film is a bulk cell, strained from its own composition's stress-free polar phase. The nearest checks against measurements follow, for r²SCAN+rVV10. The polarisation by the tetragonal route, against spontaneous ones inferred from Y-doped HfO2 films: 12% off on 3 values (mark 20%). This met our marks. That polarisation, against √3 times the remanent one of (111) HfO2 films with Ce, Y or Zr: 2.1 times as large on 5 values (mark 20%); the changes are 46% off; 2 of 2 go the right way. This missed our marks. A remanent value counts only the part of a film that is polar and switches."], "members": [{"member": "-2%", "r²SCAN+rVV10": 54.0, "r²SCAN": 52.7, "PBEsol": 54.4, "LDA": 54.4}, {"member": "0%", "r²SCAN+rVV10": 48.3, "r²SCAN": 46.5, "PBEsol": 49.1, "LDA": 50.7}, {"member": "2%", "r²SCAN+rVV10": 41.3, "r²SCAN": 38.6, "PBEsol": 42.4, "LDA": 45.7}], "agreement": {"margin": 0.3, "all methods": {"on_each_member's_sign": {"agree": 3, "disagree": 0}, "on_each_pair's_order": {"agree": 3, "disagree": 0}}, "r²SCAN against r²SCAN+rVV10": {"on_each_member's_sign": {"agree": 3, "disagree": 0}, "on_each_pair's_order": {"agree": 3, "disagree": 0}, "mean_difference": -1.93, "mean_absolute_difference_as_percent_of_the_mean_size": 4.0, "mean_absolute_difference_in_changes_between_members_as_percent_of_their_mean_size": 11.0}, "PBEsol against r²SCAN+rVV10": {"on_each_member's_sign": {"agree": 3, "disagree": 0}, "on_each_pair's_order": {"agree": 3, "disagree": 0}, "mean_difference": 0.767, "mean_absolute_difference_as_percent_of_the_mean_size": 1.6, "mean_absolute_difference_in_changes_between_members_as_percent_of_their_mean_size": 5.5}, "LDA against r²SCAN+rVV10": {"on_each_member's_sign": {"agree": 3, "disagree": 0}, "on_each_pair's_order": {"agree": 3, "disagree": 0}, "mean_difference": 2.4, "mean_absolute_difference_as_percent_of_the_mean_size": 5.0, "mean_absolute_difference_in_changes_between_members_as_percent_of_their_mean_size": 31.5}}}, {"quantity": "the polarisation that reverses across the cation planes, in μC/cm²", "methods_and_checks": ["DFT, from structures that the learned potential PET-MAD proposed. Each semilocal functional has its own relaxations, and any other method is a single point on those of r²SCAN+rVV10. A film is a bulk cell, strained from its own composition's stress-free polar phase. The nearest checks against measurements follow, for r²SCAN+rVV10. The polarisation by the tetragonal route, against spontaneous ones inferred from Y-doped HfO2 films: 12% off on 3 values (mark 20%). This met our marks. That polarisation, against √3 times the remanent one of (111) HfO2 films with Ce, Y or Zr: 2.1 times as large on 5 values (mark 20%); the changes are 46% off; 2 of 2 go the right way. This missed our marks. A remanent value counts only the part of a film that is polar and switches."], "members": [{"member": "-2%", "r²SCAN+rVV10": 65.5, "r²SCAN": 66.2, "PBEsol": 65.8, "LDA": 67.5}, {"member": "0%", "r²SCAN+rVV10": 66.5, "r²SCAN": 67.8, "PBEsol": 66.4, "LDA": 66.6}, {"member": "2%", "r²SCAN+rVV10": 69.1, "r²SCAN": 71.3, "PBEsol": 68.7, "LDA": 67.0}], "agreement": {"margin": 0.3, "all methods": {"on_each_member's_sign": {"agree": 3, "disagree": 0}, "on_each_pair's_order": {"agree": 1, "disagree": 2}}, "r²SCAN against r²SCAN+rVV10": {"on_each_member's_sign": {"agree": 3, "disagree": 0}, "on_each_pair's_order": {"agree": 3, "disagree": 0}, "mean_difference": 1.4, "mean_absolute_difference_as_percent_of_the_mean_size": 2.1, "mean_absolute_difference_in_changes_between_members_as_percent_of_their_mean_size": 41.7}, "PBEsol against r²SCAN+rVV10": {"on_each_member's_sign": {"agree": 3, "disagree": 0}, "on_each_pair's_order": {"agree": 3, "disagree": 0}, "mean_difference": -0.0667, "mean_absolute_difference_as_percent_of_the_mean_size": 0.4, "mean_absolute_difference_in_changes_between_members_as_percent_of_their_mean_size": 19.4}, "LDA against r²SCAN+rVV10": {"on_each_member's_sign": {"agree": 3, "disagree": 0}, "on_each_pair's_order": {"agree": 1, "disagree": 2}, "mean_difference": 0.0, "mean_absolute_difference_as_percent_of_the_mean_size": 2.1, "mean_absolute_difference_in_changes_between_members_as_percent_of_their_mean_size": 113.9}}}]}